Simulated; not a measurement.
{"material": "perovskite CdHfO₃, stress-free", "wanted": "its permittivity, soft modes and gap, as a capacitor's dielectric", "series": ["perovskite AHfO₃, stress-free: A changes", "perovskite CdMO₃, stress-free: M changes"], "method": "Plane-wave PAW DFT in VASP 6.6.1 (a patched build, r10 and r13), at 0 K and without spin, in a neutral periodic cell, Cd₄Hf₄O₁₂. It has a cutoff of 600 eV, mostly the GW potentials, a correction for Pulay stress, and 16 k-points, moved a quarter of a step off Γ. The learned potential PET-MAD searched for distortions from 34 shaken starts, and PBEsol relaxed its lowest 2 minima and went on from the lowest. Each functional relaxed the atoms and the lattice itself, and went on downhill wherever a vibration at Γ was unstable, alone or with a strain, whose stiffness was taken from the learned potential. So only distortions with this cell's period were tried. PBEsol had put another form of the perovskite cell, with 2.6% less volume, within 2 meV per formula unit of its own, so r²SCAN+rVV10 and the LDA then relaxed it too. Since the functionals then had different forms of the perovskite cell, PBEsol relaxed another functional's form too. That gave no minimum of this phase over 0.5 meV per formula unit below the one that each functional already had, which may be such a form itself. Each functional's values are for the lowest minimum of this phase that it reached, to within 0.5 meV per formula unit, and any force constants that it takes from PBEsol are for PBEsol's own relaxation of that form or of its start. Force constants are by central differences: along all 57 directions in PBEsol, and along the soft and polar ones (10 in r²SCAN+rVV10 and 10 in the LDA) in the others, with PBEsol's between the rest. Optical permittivities and Born charges are by perturbation theory, which VASP doesn't have for meta-GGAs. So each permittivity that is labelled r²SCAN+rVV10 has that functional's structure and forces, but PBEsol's optical part and Born charges on that structure. For fields of 1 MV/cm, the atoms are relaxed at fixed strain under the field's forces on their zero-field Born charges, with the symmetry that the field leaves. Gaps are on a finer mesh through Γ. A hybrid's is for the r²SCAN+rVV10 structure, as PBEsol's gap there plus the hybrid's change from it on a coarse mesh. The dielectric-dependent hybrid is PBE0 with its share of exact exchange set to 1 over PBEsol's mean optical permittivity there.", "definitions": "Permittivities are relative and at fixed strain, for one domain with classical ions at 0 K, and have no part from moving walls, hopping defects or carriers. a, b and c are the conventional axes of the ideal perovskite structure, as this cell deforms them. Where it shears them, values along a, b and c are along the three perpendicular directions that lie nearest to them. A mean is a third of the trace. A numerical range is for every force constant being 0.1 eV/Å² stiffer or softer, and a permittivity is given as over a value where a direction that carries a dipole is too flat to resolve. The permittivity between two fields is the change in electric displacement over the change in field, each applied to the relaxed cell. An axis's soft mode is the lowest transverse vibration that gives at least a tenth of the ions' permittivity along it, or else the one that gives most. Where several give about a tenth, a slight change in the forces can change which that is. A negative frequency is an imaginary one. A polar distortion is one that allows a polarisation which the ions on their ideal sites wouldn't, and may be only a dopant's off-centring. Shifts are from the nearest ideal sites, less the anions' mean shift. Their polarisation has no part from the electrons, and includes that of the atoms that move around a dopant or vacancy, which isn't ferroelectricity. Space groups hold within 0.012 Å, and coordinations are Hoppe's effective ones. A cell's framework is the bonds of the cations on Hf's sites, up to 1.3 times each one's mean length. The cell counts as its phase while it keeps most of the ideal framework's bonds, gains few others, and keeps roughly its shape, so it may be tilted, distorted, or rebuilt around a dopant.", "known_errors": ["Against measurements, where the first method is judged by marks that were set beforehand. In these checks alone, a cell with any polar distortion counts as having a 1/ε of 0, since none of the measured crystals is ferroelectric.", "1/ε of zirconates, hafnates, scandates and like perovskites at room temperature, in r²SCAN+rVV10, PBEsol and the LDA: 22 values are off by a mean 10%, 13% and 11%, or with signs −2.5%, −8% and −2.3% (mark 20%). That passes.", "1/ε between undoped oxides or their axes, in r²SCAN+rVV10, PBEsol and the LDA: 20 changes are off by 23%, 24% and 26% of their mean size (mark 50%); the sign is right in 20, 20 and 20 of 20 (mark 80%). That passes. Scored again afterwards, with each polar cell's own permittivity: 20 changes are off by 24%, 26% and 26% of their mean size; the sign is right in 20, 19 and 20 of 20.", "The permittivity in a field has no check against measurements for such oxides.", "Undoped oxides' soft modes at room temperature, in r²SCAN+rVV10, PBEsol and the LDA: 11 values are off by a mean 17%, 27% and 15%, or with signs −14%, −27% and −9% (mark 15%). That misses.", "Undoped oxides' lattice constants at room temperature, in r²SCAN+rVV10, PBEsol and the LDA: 12 values are off by a mean 0.2%, 0.3% and 1.2%, or with signs −0.2%, −0.3% and −1.2% (mark 0.5%). That passes.", "Undoped oxides' optical permittivity, which for the first method is PBEsol's on its structure, in r²SCAN+rVV10, PBEsol and the LDA: 7 values are off by a mean 15%, 16% and 15%, or with signs 15%, 16% and 15% (mark 10%). That misses.", "Undoped oxides' gaps, mostly optical ones, in HSE06, the dielectric-dependent hybrid, r²SCAN+rVV10, PBEsol and the LDA: 18 values are off by a mean 8%, 6%, 29%, 42% and 40%, or with signs −2.6%, 3.0%, −29%, −42% and −40% (mark 10%); 11 changes are off by 38%, 20%, 38%, 48% and 43% of their mean size (mark 50%); the sign is right in 10, 11, 10, 9 and 10 of 11 (mark 80%). That passes.", "A ferroelectric cell's permittivity is that of one frozen domain. So a dopant or strain that makes it more polar can lower it here, and yet raise it at room temperature, by bringing the Curie point nearer. No such permittivity has a check against measurements.", "A finer k-mesh moved a soft mode's force constant by up to 0.1 eV/Å² in rutile, anatase and SrTiO₃, which is about 3% of a permittivity of 100, and 30% of one of 1,000. Equivalent axes can differ by as much. Four cases were repeated whole on finer meshes, which moved their gaps by under 1%.", "In the first 63 repeats in Quantum ESPRESSO, with other potentials, PBEsol's 1/ε differed by a median 3%. Soft crystals differed more: KTaO₃'s permittivity was about 330 here and 2,500 there, and BaO's 109 and 75.", "The learned potential slightly favours polar forms. Of the first 135 cells that were searched again from another seed, two ended lower, by 1 and 4 meV per formula unit. "], "doubts": ["Some of these results are doubtful; see the notes after them."], "static_permittivity_along_a_b_c": {"r²SCAN+rVV10": [27.2, 27.2, 99.2], "PBEsol": [25.6, 25.6, 25.6], "LDA": [30.2, 30.2, "over 200"]}, "mean_static_permittivity": {"r²SCAN+rVV10": 51.2, "PBEsol": 25.6, "LDA": "over 86"}, "principal_static_permittivities": {"r²SCAN+rVV10": [26.7, 27.7, 99.2], "PBEsol": [22.3, 22.3, 32.3], "LDA": [29.5, 30.9, "over 200"]}, "optical_permittivity_along_a_b_c": {"PBEsol on the r²SCAN+rVV10 structure": [5.26, 5.26, 5.15], "PBEsol": [5.02, 5.02, 5.02], "LDA": [5.24, 5.24, 5.12]}, "along each form's most polarisable axis (c in r²SCAN+rVV10 and the LDA, by r²SCAN+rVV10's values; c in PBEsol)": {"static_permittivity's_numerical_range": {"r²SCAN+rVV10": [75.3, 160], "PBEsol": [25.1, 26.1], "LDA": [198, "no upper bound"]}, "permittivity_between_fields_of_±1_MV_per_cm": {"r²SCAN+rVV10": 89.2, "PBEsol": 25.6, "LDA": 159}, "polarisation_gained_in_each_field_uC_per_cm2": {"r²SCAN+rVV10": [7.81, 7.81], "PBEsol": [2.15, 2.22], "LDA": [13.99, 13.99]}, "energy_stored_in_each_field_J_per_cm3": {"r²SCAN+rVV10": [3.63, 3.63], "PBEsol": [1.07, 1.12], "LDA": [4.11, 4.11]}}, "soft_mode_along_a_b_c_per_cm": {"r²SCAN+rVV10": [177, 177, 44], "PBEsol": [175, 175, 175], "LDA": [51, 51, 9]}, "its_share_of_the_ions'_permittivity": {"r²SCAN+rVV10": [0.15, 0.15, 0.76], "PBEsol": [0.15, 0.15, 0.15], "LDA": [0.13, 0.13, 0.99]}, "the_cell's_lowest_and_highest_optical_vibration_per_cm": {"PBEsol": [58, 768]}, "gap_eV": {"r²SCAN+rVV10": 3.13, "PBEsol": 2.46, "LDA": 2.62, "HSE06": 4.13, "dielectric-dependent hybrid": 4.31}, "dielectric-dependent_hybrid's_share_of_exact_exchange": 0.191, "space_group": {"r²SCAN+rVV10": "Pnma", "PBEsol": "R3c, with a polar distortion", "LDA": "Pnma"}, "a_b_c_A": {"r²SCAN+rVV10": [3.938, 3.938, 3.976], "PBEsol": [3.989, 3.989, 3.989], "LDA": [3.901, 3.901, 3.946]}, "angles_deg": {"r²SCAN+rVV10": [90.0, 90.0, 91.7], "PBEsol": [92.4, 92.4, 87.6], "LDA": [90.0, 90.0, 91.7]}, "volume_per_formula_unit_A3": {"r²SCAN+rVV10": 61.63, "PBEsol": 63.32, "LDA": 60.03}, "mean_polar_shift_of_Hf_along_a_b_c_A": {"r²SCAN+rVV10": [0.0, 0.0, 0.0], "PBEsol": [-0.083, -0.083, 0.083], "LDA": [0.0, 0.0, 0.0]}, "polarisation_of_the_ions'_shifts_by_formal_charges_uC_per_cm2": {"r²SCAN+rVV10": 0.0, "PBEsol": 39.4, "LDA": 0.0}, "mean_angle_at_the_anions_that_join_octahedra_deg": {"r²SCAN+rVV10": 143.0, "PBEsol": 145.2, "LDA": 142.0}, "what_explains_them_in_r²SCAN+rVV10": {"by_element": {"Cd": {"mean_bond_A": 2.356, "shortest_bond_A": 2.258, "coordination": 5.6, "largest_shift_A": 0.27, "mean_PBEsol_born_charge_along_a_b_c_e": [2.55, 2.55, 2.54]}, "Hf": {"mean_bond_A": 2.082, "shortest_bond_A": 2.075, "coordination": 6.0, "largest_shift_A": 0.0, "mean_PBEsol_born_charge_along_a_b_c_e": [5.8, 5.8, 5.64]}, "O": {"largest_shift_A": 0.66, "mean_PBEsol_born_charge_along_a_b_c_e": [-2.78, -2.78, -2.72]}}, "framework's_bonds": {"ideal": 24, "lost": 0, "new": 0}, "valence_edge": {"over_the_mean_potential_at_the_oxygen_cores_eV": 121.83, "elements'_shares": {"O": 0.88, "Cd": 0.09}}, "conduction_edge": {"over_the_mean_potential_at_the_oxygen_cores_eV": 124.95, "elements'_shares": {"Cd": 0.47, "O": 0.31, "Hf": 0.22}}}, "r²SCAN+rVV10_structure": {"cell_A": [[3.88, 3.88, 0.0], [3.996, -3.996, 0.0], [0.0, 0.0, -7.951]], "fractional_positions": {"Cd": "0.0102 0.9540 0.5000; 0.9898 0.0460 0.0000; 0.4898 0.4540 0.5000; 0.5102 0.5460 0.0000", "Hf": "0.0000 0.5000 0.7500; 0.0000 0.5000 0.2500; 0.5000 0.0000 0.7500; 0.5000 0.0000 0.2500", "O": "0.8899 0.5485 0.5000; 0.1101 0.4515 0.0000; 0.1891 0.1929 0.6913; 0.6101 0.0485 0.5000; 0.1891 0.1929 0.3087; 0.3899 0.9515 0.0000; 0.3109 0.6929 0.6913; 0.3109 0.6929 0.3087; 0.6891 0.3071 0.8087; 0.8109 0.8071 0.8087; 0.6891 0.3071 0.1913; 0.8109 0.8071 0.1913"}}, "notes_on_the_results": {"doubts": ["The perovskite cell ends in another form in PBEsol than in r²SCAN+rVV10 and the LDA, so their values are for different structures, in which some distances differ by about 0.5 Å or more, even at one volume.", "In r²SCAN+rVV10 and the LDA a vibration that carries a dipole is so soft that the static permittivity along each form's most polarisable axis (c in r²SCAN+rVV10 and the LDA, by r²SCAN+rVV10's values; c in PBEsol) is uncertain by more than 20%.", "The functionals differ more than twofold on the static permittivity along each form's most polarisable axis (c in r²SCAN+rVV10 and the LDA, by r²SCAN+rVV10's values; c in PBEsol).", "The functionals differ more than twofold on the polarisation of its ions' shifts, so their static permittivities are for different states.", "In the LDA a vibration is so flat that the space group, and the directions of any tilts or polarisation, aren't settled."]}, "run_times": ["a search with the learned potential PET-MAD, 4 runs (10 to 20 atoms): 29 to 107 s each on 16 vCPUs (AMD EPYC).", "PBEsol relaxation in VASP, 13 runs (10 to 20 atoms): 31 to 1,202 s each on 16 vCPUs (AMD EPYC, Intel Xeon).", "PBEsol forces on displaced atoms in VASP, 4 runs (20 atoms): 536 to 1,178 s each on 16 vCPUs (AMD EPYC, Intel Xeon).", "r²SCAN+rVV10 relaxation in VASP, 5 runs (10 to 20 atoms): 182 to 547 s each on 16 vCPUs (AMD EPYC).", "PBEsol permittivity and Born charges by perturbation theory in VASP, 3 runs (20 atoms): 475 to 571 s each on 16 vCPUs (AMD EPYC).", "r²SCAN+rVV10 forces on displaced atoms in VASP, 5 runs (20 atoms): 463 to 688 s each on 16 vCPUs (AMD EPYC, Intel Xeon).", "LDA relaxation in VASP, 5 runs (10 to 20 atoms): 48 to 196 s each on 16 vCPUs (AMD EPYC).", "LDA forces on displaced atoms in VASP, 3 runs (20 atoms): 151 to 318 s each on 16 vCPUs (AMD EPYC, Intel Xeon).", "r²SCAN+rVV10 relaxation under constant forces in VASP (20 atoms): 748 s on 16 vCPUs (AMD EPYC).", "r²SCAN+rVV10 levels on a fine mesh in VASP (20 atoms): 439 s on 16 vCPUs (AMD EPYC).", "PBEsol relaxation under constant forces in VASP, 2 runs (20 atoms): 108 to 167 s each on 16 vCPUs (AMD EPYC, Intel Xeon).", "PBEsol levels on a fine mesh in VASP, 5 runs (10 to 20 atoms): 73 to 333 s each on 16 vCPUs (AMD EPYC).", "LDA permittivity and Born charges by perturbation theory in VASP (20 atoms): 392 s on 16 vCPUs (AMD EPYC).", "LDA relaxation under constant forces in VASP (20 atoms): 445 s on 16 vCPUs (Intel Xeon).", "LDA levels on a fine mesh in VASP (20 atoms): 166 s on 16 vCPUs (Intel Xeon).", "HSE06 single point in VASP, 4 runs (10 to 20 atoms): 472 to 572 s each on 32 vCPUs (AMD EPYC, Intel Xeon).", "dielectric-dependent hybrid single point in VASP (20 atoms): 538 s on 32 vCPUs (Intel Xeon)."]}